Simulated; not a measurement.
{"formula": "CaPtP", "space_group": "Pmc2_1", "property": "surface energy and work function", "of": {"face": "(0 0 1)", "terminations": ["Ca, with P at 0.77 Å beneath it as cut", "Ca, with Pt at 0.43 Å beneath it as cut"]}, "method": {"name": "r²SCAN on a slab", "program": "dft", "known_error": "In our r²SCAN tests, work functions were 0.2 eV too low on average and up to 0.7 (37 faces of 16 crystals), and five elements' mean surface energies within 21% of measurement; compounds' are untested."}, "notes": ["The surface stress is rough: in our test on one face of a metal, it went from 0.8 to 1.9 N/m with the mesh and the thickness.", "The cut breaks 11.0 Ca–P (2.98 to 3.01 Å), 5.5 Pt–P (2.28 to 2.43 Å) and 2.8 Pt–Pt (2.88 Å) bonds per nm², for the two new faces together.", "The slab's two sides differ, so its energy and stress are their means, and any pair of numbers is in the order of the terminations.", "The slab is bare and stoichiometric. A learned potential (PET-OMat) chose its cut and starting positions, from which r²SCAN relaxed it, with its middle held. A reconstruction may have been missed, and no other thickness was tried.", "The values leave out spin–orbit coupling."], "caution": "The crystal's structure or ground state is in some doubt; see the notes after the results.", "values": {"mean_surface_energy_J_per_m2": 1.41, "work_function_eV": [3.17, 2.99], "mean_tensile_surface_stress_averaged_over_directions_N_per_m": 0.6, "outer_atoms_move_out_from_slab_middle_A": [{"Ca": -0.22}, {"Ca": -0.1}]}, "structure": {"cell": {"a": 4.354, "b": 8.324, "c": 6.532}, "sites": [["Ca", "2a", 0, 0.087, 0], ["Ca", "2a", 0, 0.373, 0.4349], ["Pt", "2b", 0.5, 0.1576, 0.6855], ["Pt", "2b", 0.5, 0.332, 0.0663], ["P", "2b", 0.5, 0.1165, 0.3168], ["P", "2b", 0.5, 0.4283, 0.7393]], "relaxed_in": "r²SCAN", "starting_structure": "a calculated one from the Materials Project", "slab": {"atoms": 24, "thickness_A": 13.1, "surface_cell": {"a": 4.35, "b": 8.32, "gamma": 90.0}}}, "ground_state": {"method": "r²SCAN", "program": "dft", "energy_above_hull_meV_per_atom": 0, "magnetic_order": "none"}, "notes_on_the_results": {"notes": ["Another cut of this face gives 1.4 J/m², as the mean of its two sides.", "The remaining notes are on the crystal's structure and ground state.", "The ground state's bands, in r²SCAN, touch or overlap only slightly, and that functional can close a real gap."]}, "run_times": {"this_property": ["The learned potential PET-OMat, first guess at the structure, which DFT may not use (12 atoms): 10 s on 4 vCPUs (AMD EPYC).", "The learned potential PET-OMat, screening and relaxations of candidate slabs, 3 runs (at most 112 atoms): from 50 s (1 face) to 7.1 min (13 faces) on 16 vCPUs, summing to 9.1 min.", "r²SCAN relaxation in a fixed cell, 4 runs (cell with vacuum): from 34 s (24 atoms, 54 k-points, 4 steps) to 1.8 min (48 atoms, 20 k-points, 7 steps) on 16 vCPUs (AMD EPYC), summing to 4.5 min.", "r²SCAN single point, 8 runs: from 22 s (12 atoms, 910 k-points) to 87 s (48 atoms, 49 k-points, cell with vacuum) on 16 vCPUs (AMD EPYC), summing to 6.8 min.", "Together these used 5.4 vCPU-hours.", "These runs were for 4 cuts of its faces together."]}}